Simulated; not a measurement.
{"formula": "Sr3SbP", "space_group": "P2_1/c", "property": "relaxed structure and formation energy", "method": {"name": "r²SCAN+rVV10", "program": "dft"}, "notes": ["A learned potential took the relaxation's first steps, and DFT finished it. No distortion of lower symmetry was looked for, except any that an order of spins or orbitals brings, so the crystal may be unstable against one.", "The values with spin–orbit coupling rest on a further run, with no atom moved. All the others leave it out.", "The hull is built from a list of measured and predicted phases of these elements, in the same method. Most of those were relaxed by a learned potential and then loosely by DFT, which in a few left the potential's cell as it was.", "A label such as Sr1 counts that element's sites, in the structure's order.", "Without spin–orbit coupling, a narrow gap in r²SCAN+rVV10 of a compound of Sb, Te, Hg or Tl can be too wide as well as too narrow."], "values": {"formation_energy_eV_per_atom": -1.234, "energy_above_hull_meV_per_atom": 43, "cohesive_energy_eV_per_atom": 3.67, "band_gap_eV": 1.06, "gap_is_direct": true, "least_direct_gap_eV": 1.06, "density_g_per_cm3": 4.06, "volume_Å3_per_atom": 34.03, "magnetic_order": "none", "formation_energy_with_spin_orbit_eV_per_atom": -1.234, "band_gap_with_spin_orbit_eV": 1.06, "least_direct_gap_with_spin_orbit_eV": 1.06, "dimensions_of_bonding": 3, "is_polar": false, "nearest_neighbours_Å": {"Sr–P": 2.98, "Sr–Sb": 3.32}, "neighbours": {"Sr1": "4 P (1 at 3.04, 2 at 3.18 and 1 at 3.29 Å) and 1 Sb at 3.32 Å [SrP₄, all to one side, with angles of 73 to 157°]", "Sr2": "2 P at 3.06 and 3.37 Å and 3 Sb (1 at 3.34, 1 at 3.35 and 1 at 3.45 Å)", "Sr3": "1 P at 2.98 Å and 4 Sb at 3.37 to 3.66 Å", "Sb": "8 Sr at 3.32 to 3.66 Å", "P": "7 Sr at 2.98 to 3.37 Å"}, "shortest_distances_of_other_pairs_Å": {"Sr–Sr": 3.6}, "lowest_mixture_of_other_formulas": [{"formula": "Sr6SbP3", "space_group": "P2_1/m", "share_of_atoms": 0.667, "formation_energy_eV_per_atom": -1.272, "structure_is_by_analogy": true}, {"formula": "Sr3Sb2", "space_group": "Pnma", "share_of_atoms": 0.333, "formation_energy_eV_per_atom": -1.257, "structure_is_by_analogy": true}], "energy_above_that_mixture_meV_per_atom": 33}, "structure": {"cell": {"a": 9.192, "b": 8.461, "c": 8.864, "beta": 99.17}, "sites": [["Sr", "4e", 0.0508, -0.0024, 0.2191], ["Sr", "4e", 0.262, 0.6136, 0.081], ["Sr", "4e", 0.3689, 0.2051, 0.9814], ["Sb", "4e", 0.4115, 0.5655, 0.7637], ["P", "4e", 0.0586, 0.218, 0.5105]], "relaxed_in": "r²SCAN+rVV10", "before_relaxation": {"source": "a calculated one from the Alexandria database", "space_group": "P2_1/c", "cell": {"a": 9.264, "b": 8.494, "c": 8.972, "beta": 99.12}, "sites": [["Sr", "4e", 0.0512, 0.0001, 0.2186], ["Sr", "4e", 0.2616, 0.6158, 0.0796], ["Sr", "4e", 0.3678, 0.204, 0.9823], ["Sb", "4e", 0.4125, 0.5651, 0.7649], ["P", "4e", 0.0579, 0.2179, 0.5083]]}}, "notes_on_the_results": {"notes": ["Through its 4 P, Sr1 shares edges with 6 Sr, and corners with 12 Sr (Sr–P–Sr 81 to 163°). Through its 2 P, Sr2 shares edges with 3 Sr, and corners with 6 Sr (Sr–P–Sr 72 to 159°). Through its 1 P, Sr3 shares corners with 6 Sr (Sr–P–Sr 72 to 159°). That count leaves out Sb.", "The formation energy is relative to fcc Sr (ferromagnetic in r²SCAN+rVV10, unlike the real metal; the moments lower that metal by about 8 meV per Sr atom), rhombohedral Sb and black P (measured enthalpies usually start from red P or else from white P, which lies higher).", "The crystal lies 43 meV per atom above another structure of this formula, one built by analogy with a form of Ca₃SbP, in space group Pnma. That structure has a formation energy of −1.277 eV per atom and 36.0 Å³ per atom, and is listed with 20 atoms in its primitive cell. On its own mesh of k-points, that structure's gap is 1.4 eV in r²SCAN+rVV10.", "The relaxed crystal is itself among the listed phases, one from Alexandria.", "No moments survive from a start with parallel spins.", "The band gap is direct, at Γ. The valence bands are as high at a point near k = (0.09, 0, −0.17), to within 0.01 eV. Here k is in the reciprocal axes of the conventional cell."], "on_the_method": {"known_error": "On compounds with a large volume per atom in our tests, it missed measured formation enthalpies by 0.06 eV per atom and volumes by 1.7% on average. Its competing phases and elements may have used any of our builds. Put on one zero, their energies agreed within 0.13 meV per atom in nine of ten, but about one magnetic run in fifty ended in another state."}}, "run_times": {"relaxation_and_ground_state": ["The learned potential PET-MAD, first guess at the structure, which DFT may not use (20 atoms): 16 s on 4 vCPUs (AMD EPYC).", "r²SCAN+rVV10 single point, 2 runs (20 atoms): 9 s (3×3×3 k-mesh, spin-polarised) and 11 s (60 k-points) on 16 vCPUs (AMD EPYC).", "r²SCAN+rVV10 single point (20 atoms, 12 k-points): 8 s on 4 vCPUs (AMD EPYC).", "r²SCAN+rVV10 relaxation (20 atoms, 3×3×3 k-mesh, 6 steps): 15 s on 16 vCPUs (AMD EPYC).", "r²SCAN+rVV10 single point with band energies, 4 runs (20 atoms, 3×3×3 k-mesh): from 8 s (bands at 12 k-points) to 21 s (bands at 68 k-points) on 16 vCPUs (AMD EPYC), summing to 54 s.", "r²SCAN+rVV10+SOC single point with band energies (20 atoms, 12 k-points, bands at 14 k-points): 24 s on 16 vCPUs (Intel Xeon).", "Together these used 32 vCPU-minutes."]}}